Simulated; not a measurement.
{"series": "added X (13.6 per nm², or 1 for each (1×1) cell of the unreconstructed face), on bare Ir(100)", "what_changes": "the halogen X", "about": "These values are gathered from the members' own records, and the series may have further members that aren't given here. A pair of members is compared in the methods that have both. The methods disagree on it if two put it in opposite orders, each by more than any stated margin, and it's otherwise too close to tell if one is within that margin. Signs are counted likewise. A percentage is null where the mean size is within the margin. Agreement between methods doesn't show that they're right.", "quantities": [{"quantity": "the mean energy of 1/2 X₂(g) → X(surface), in eV", "methods_and_checks": ["r²SCAN+rVV10, on the lowest structures that a search on learned potentials and DFT's relaxations found. A mean or a change counts from the starting surface. RPBE and rev-vdW-DF2 are single points on the r²SCAN+rVV10 structures and lattice, and of those only rev-vdW-DF2 has dispersion. The cell keeps the untreated lattice, so a modified layer can be strained. Energies have no zero-point, thermal or spin–orbit terms, and none is a barrier. Against measurements, r²SCAN+rVV10 overbound atoms on metals by a mean 12% of their bonds (28% for halogens), where RPBE erred by 5%, and its shifts of levels were off by 38%. Both missed our marks."], "members": [{"member": "F", "note": "The added atoms lie on the surface, and break none of its back bonds.", "r²SCAN+rVV10": -2.72, "RPBE": -2.18, "rev-vdW-DF2": -2.51}, {"member": "Cl", "note": "Back bonds broken in the cell: 16. Added atoms that lie beneath a neighbour: 5. Atoms other than H, N, O, S and halogens that lie over 1.2 Å from the starting places that they best match: 2 Ir (up to 6.7 Å; 2 lifted by over 1.5 Å, and at most 3.5). New bonds among the surface's own atoms: 1 Ir–Ir.", "r²SCAN+rVV10": -1.59, "RPBE": -0.92, "rev-vdW-DF2": -1.38}, {"member": "Br", "note": "Back bonds broken in the cell: 16. Added atoms that lie beneath a neighbour: 5. Atoms other than H, N, O, S and halogens that lie over 1.2 Å from the starting places that they best match: 2 Ir (up to 6.8 Å; 2 lifted by over 1.5 Å, and at most 3.7). New bonds among the surface's own atoms: 1 Ir–Ir.", "r²SCAN+rVV10": -1.35, "RPBE": -0.63, "rev-vdW-DF2": -1.16}, {"member": "I", "note": "Back bonds broken in the cell: 16. Added atoms that lie beneath a neighbour: 2. Atoms other than H, N, O, S and halogens that lie over 1.2 Å from the starting places that they best match: 2 Ir (up to 4.6 Å; 2 lifted by over 1.5 Å, and at most 4.2).", "r²SCAN+rVV10": -1.28, "RPBE": -0.49, "rev-vdW-DF2": -1.09}], "agreement": {"margin": 0.03, "all methods": {"on_each_member's_sign": {"agree": 4, "disagree": 0}, "on_each_pair's_order": {"agree": 6, "disagree": 0}}, "RPBE against r²SCAN+rVV10": {"on_each_member's_sign": {"agree": 4, "disagree": 0}, "on_each_pair's_order": {"agree": 6, "disagree": 0}, "mean_difference": 0.68, "mean_absolute_difference_as_percent_of_the_mean_size": 39.2, "mean_absolute_difference_in_changes_between_members_as_percent_of_their_mean_size": 17.5}, "rev-vdW-DF2 against r²SCAN+rVV10": {"on_each_member's_sign": {"agree": 4, "disagree": 0}, "on_each_pair's_order": {"agree": 6, "disagree": 0}, "mean_difference": 0.2, "mean_absolute_difference_as_percent_of_the_mean_size": 11.5, "mean_absolute_difference_in_changes_between_members_as_percent_of_their_mean_size": 1.8}}}, {"quantity": "the change of the work function, in eV", "methods_and_checks": [{"for": ["F"], "about": "r²SCAN+rVV10, on the lowest structures that a search on learned potentials and DFT's relaxations found. A mean or a change counts from the starting surface. RPBE and rev-vdW-DF2 are single points on the r²SCAN+rVV10 structures and lattice, and of those only rev-vdW-DF2 has dispersion. The cell keeps the untreated lattice, so a modified layer can be strained. Energies have no zero-point, thermal or spin–orbit terms, and none is a barrier. Against measurements, r²SCAN+rVV10 overbound atoms on metals by a mean 12% of their bonds (28% for halogens), where RPBE erred by 5%, and its shifts of levels were off by 38%. Both missed our marks."}, {"for": ["Cl", "Br", "I"], "about": "r²SCAN+rVV10, on the lowest structures that a search on learned potentials and DFT's relaxations found. A mean or a change counts from the starting surface. RPBE and rev-vdW-DF2 are single points on the r²SCAN+rVV10 structures and lattice, and of those only rev-vdW-DF2 has dispersion. The cell keeps the untreated lattice, so a modified layer can be strained. Energies have no zero-point, thermal or spin–orbit terms, and none is a barrier. Against measurements, r²SCAN+rVV10 overbound atoms on metals by a mean 12% of their bonds (28% for halogens), where RPBE erred by 5%, and its shifts of levels were off by 38%. Both missed our marks. A rebuilt layer's shift of levels depends on the structure that its search ended in, which all the methods share. In 76 such layers a second search moved it by a mean 22% (0.24 eV) in r²SCAN+rVV10, and by up to 2 eV, with a change of sign. It moved 78 plain overlayers' shifts by a mean 4%, and seven of those by 0.05 to 0.5 eV."}], "members": [{"member": "F", "r²SCAN+rVV10": 2.47, "RPBE": 2.29, "rev-vdW-DF2": 2.27}, {"member": "Cl", "r²SCAN+rVV10": 0.88, "RPBE": 0.83, "rev-vdW-DF2": 0.68}, {"member": "Br", "r²SCAN+rVV10": 0.34, "RPBE": 0.3, "rev-vdW-DF2": 0.15}, {"member": "I", "r²SCAN+rVV10": 0.08, "RPBE": 0.07, "rev-vdW-DF2": -0.06}], "agreement": {"margin": 0.03, "all methods": {"on_each_member's_sign": {"agree": 3, "disagree": 1}, "on_each_pair's_order": {"agree": 6, "disagree": 0}}, "RPBE against r²SCAN+rVV10": {"on_each_member's_sign": {"agree": 4, "disagree": 0}, "on_each_pair's_order": {"agree": 6, "disagree": 0}, "mean_difference": -0.07, "mean_absolute_difference_as_percent_of_the_mean_size": 7.4, "mean_absolute_difference_in_changes_between_members_as_percent_of_their_mean_size": 6.7}, "rev-vdW-DF2 against r²SCAN+rVV10": {"on_each_member's_sign": {"agree": 3, "disagree": 1}, "on_each_pair's_order": {"agree": 6, "disagree": 0}, "mean_difference": -0.183, "mean_absolute_difference_as_percent_of_the_mean_size": 19.4, "mean_absolute_difference_in_changes_between_members_as_percent_of_their_mean_size": 2.5}}}, {"quantity": "the energy to take off IrX(g), in eV", "methods_and_checks": ["r²SCAN+rVV10. Each value is one local removal from the lowest structure that a search found, with ligands from within 5 Å. What stays behind was only relaxed, so a value is an upper bound, and can jump by several eV between members with the atom that was within reach and how well its hole heals. All the methods share those structures, so their agreement doesn't make such a jump a trend in etching. None has been checked against a measurement. RPBE and rev-vdW-DF2 are single points on the r²SCAN+rVV10 structures and lattice, and of those only rev-vdW-DF2 has dispersion. The cell keeps the untreated lattice, so a modified layer can be strained. Energies have no zero-point, thermal or spin–orbit terms, and none is a barrier."], "members": [{"member": "F", "note": "Bonds cut: 8 Ir–Ir. It had 1 of its 1 ligand already.", "r²SCAN+rVV10": 6.76, "RPBE": 5.07, "rev-vdW-DF2": 6.75}, {"member": "Cl", "note": "Bonds cut: 1 Ir–Ir and 5 Ir–Cl. It had 1 of its 1 ligand already.", "r²SCAN+rVV10": 5.98, "RPBE": 4.53, "rev-vdW-DF2": 5.81}, {"member": "Br", "note": "Bonds cut: 1 Ir–Ir and 5 Ir–Br. It had 1 of its 1 ligand already.", "r²SCAN+rVV10": 5.92, "RPBE": 4.48, "rev-vdW-DF2": 5.73}], "agreement": {"margin": 0.03, "all methods": {"on_each_member's_sign": {"agree": 3, "disagree": 0}, "on_each_pair's_order": {"agree": 3, "disagree": 0}}, "RPBE against r²SCAN+rVV10": {"on_each_member's_sign": {"agree": 3, "disagree": 0}, "on_each_pair's_order": {"agree": 3, "disagree": 0}, "mean_difference": -1.53, "mean_absolute_difference_as_percent_of_the_mean_size": 24.5, "mean_absolute_difference_in_changes_between_members_as_percent_of_their_mean_size": 29.8}, "rev-vdW-DF2 against r²SCAN+rVV10": {"on_each_member's_sign": {"agree": 3, "disagree": 0}, "on_each_pair's_order": {"agree": 3, "disagree": 0}, "mean_difference": -0.123, "mean_absolute_difference_as_percent_of_the_mean_size": 2.0, "mean_absolute_difference_in_changes_between_members_as_percent_of_their_mean_size": 21.4}}}, {"quantity": "the energy to take off IrX₄(g), in eV", "methods_and_checks": ["r²SCAN+rVV10. Each value is one local removal from the lowest structure that a search found, with ligands from within 5 Å. What stays behind was only relaxed, so a value is an upper bound, and can jump by several eV between members with the atom that was within reach and how well its hole heals. All the methods share those structures, so their agreement doesn't make such a jump a trend in etching. None has been checked against a measurement. RPBE and rev-vdW-DF2 are single points on the r²SCAN+rVV10 structures and lattice, and of those only rev-vdW-DF2 has dispersion. The cell keeps the untreated lattice, so a modified layer can be strained. Energies have no zero-point, thermal or spin–orbit terms, and none is a barrier."], "members": [{"member": "F", "note": "Bonds cut: 8 Ir–Ir and 4 Ir–F. It had 1 of its 4 ligands, and took 3 from other atoms. With the rest in its lowest known form it would be 2.82 eV in r²SCAN+rVV10.", "r²SCAN+rVV10": 3.51, "RPBE": 1.46, "rev-vdW-DF2": 3.42}, {"member": "I", "note": "Bonds cut: 1 Ir–I. It had 4 of its 4 ligands already.", "r²SCAN+rVV10": 2.34, "RPBE": -0.72, "rev-vdW-DF2": 2.13}], "agreement": {"margin": 0.03, "all methods": {"on_each_member's_sign": {"agree": 1, "disagree": 1}, "on_each_pair's_order": {"agree": 1, "disagree": 0}}, "RPBE against r²SCAN+rVV10": {"on_each_member's_sign": {"agree": 1, "disagree": 1}, "on_each_pair's_order": {"agree": 1, "disagree": 0}, "mean_difference": -2.55, "mean_absolute_difference_as_percent_of_the_mean_size": 87.4, "mean_absolute_difference_in_changes_between_members_as_percent_of_their_mean_size": 86.3}, "rev-vdW-DF2 against r²SCAN+rVV10": {"on_each_member's_sign": {"agree": 2, "disagree": 0}, "on_each_pair's_order": {"agree": 1, "disagree": 0}, "mean_difference": -0.15, "mean_absolute_difference_as_percent_of_the_mean_size": 5.1, "mean_absolute_difference_in_changes_between_members_as_percent_of_their_mean_size": 10.3}}}, {"quantity": "the energy to take off IrX₃(g), in eV", "methods_and_checks": ["r²SCAN+rVV10. Each value is one local removal from the lowest structure that a search found, with ligands from within 5 Å. What stays behind was only relaxed, so a value is an upper bound, and can jump by several eV between members with the atom that was within reach and how well its hole heals. All the methods share those structures, so their agreement doesn't make such a jump a trend in etching. None has been checked against a measurement. RPBE and rev-vdW-DF2 are single points on the r²SCAN+rVV10 structures and lattice, and of those only rev-vdW-DF2 has dispersion. The cell keeps the untreated lattice, so a modified layer can be strained. Energies have no zero-point, thermal or spin–orbit terms, and none is a barrier."], "members": [{"member": "Cl", "note": "Bonds cut: 1 Ir–Ir and 5 Ir–Cl. It had 3 of its 3 ligands already.", "r²SCAN+rVV10": 4.54, "RPBE": 1.75, "rev-vdW-DF2": 4.13}, {"member": "Br", "note": "Bonds cut: 1 Ir–Ir and 7 Ir–Br. It had 3 of its 3 ligands, but by the net change it left 1 of those behind, and took 1 from other atoms. With the rest in its lowest known form it would be 2.96 eV in r²SCAN+rVV10.", "r²SCAN+rVV10": 3.32, "RPBE": 0.55, "rev-vdW-DF2": 3.09}], "agreement": {"margin": 0.03, "all methods": {"on_each_member's_sign": {"agree": 2, "disagree": 0}, "on_each_pair's_order": {"agree": 1, "disagree": 0}}, "RPBE against r²SCAN+rVV10": {"on_each_member's_sign": {"agree": 2, "disagree": 0}, "on_each_pair's_order": {"agree": 1, "disagree": 0}, "mean_difference": -2.78, "mean_absolute_difference_as_percent_of_the_mean_size": 70.7, "mean_absolute_difference_in_changes_between_members_as_percent_of_their_mean_size": 1.6}, "rev-vdW-DF2 against r²SCAN+rVV10": {"on_each_member's_sign": {"agree": 2, "disagree": 0}, "on_each_pair's_order": {"agree": 1, "disagree": 0}, "mean_difference": -0.32, "mean_absolute_difference_as_percent_of_the_mean_size": 8.1, "mean_absolute_difference_in_changes_between_members_as_percent_of_their_mean_size": 14.8}}}]}